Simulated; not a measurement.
{"material": "amorphous SiO₂/largely crystalline HfO₂ with an oxide layer of 50% Hg and 50% Lu", "family": "dipole layers between amorphous silica and largely crystalline hafnia", "design": {"dopant": "Lu", "codopant": "Hg", "share": 50}, "added_cations_1e14_per_cm2": {"Hg": 3.63, "Lu": 3.63}, "method": "Learned potentials made this structure. NEP89 quenched the two films, and PET-MAD relaxed them, and then, with every mass set to 25 u, melted the middle of the stack at 5000 K, held it at 3200 K for 4.5 ps, cooled it to 1400 K in 9 ps and then to 100 K, and relaxed it. r²SCAN at 500 eV (PAW, Γ point, dipole correction) then relaxed it for up to 12 steps, towards 0.12 eV/Å. Atoms tagged 0 stayed where the potentials put them, and those tagged 2 moved as one body. The undoped stacks' and crystalline oxides' values were calculated beforehand in the DFT code, with the same PAW files. A threshold shift is the vacuum step of a blank, which is the same stack with a layer of HfO₂, less this stack's.", "check_against_measurements": "This method missed its check: for six elements, differences between mean shifts were 0.32 V off, where 0.25 was allowed and predicting no change gives 0.44. That supports a large change's direction, and not its size. The other quantities are unchecked. No measured shift was compared for Hg. No measured shift was compared for Lu.", "limits": "There is no silicon channel, gate metal or fixed charge, and the layer was put at the interface by hand. The potentials have no explicit long-range electrostatics. PET-MAD's energies favour large dipoles more than r²SCAN's do, so it probably exaggerates differences between layers. The slab's free faces can set its gap. The melt's height is fixed by an assumed volume for each oxide, which the added thickness mostly repeats.", "note": "This is one small glass. Its step scatters from glass to glass by 0.6 to 1.2 V, depending on the layer, so only the mean of many is a prediction. A state's shares are as the DFT code divides it among the atoms, and another division would give other shares.", "zero_of_the_shifts": "The blank only adds HfO₂ to HfO₂, which should shift nothing, yet its vacuum step lies 0.26 ± 0.05 V from that of the stack with no layer, for an unknown cause. So the zero of these shifts is unsure by about that much, and those from the blank were mostly more negative than the measured ones.", "r2SCAN": {"vacuum_step_hafnia_less_silica_eV": 0.453, "slab_gap_eV": 2.329, "highest_filled_state_shares": {"O": 0.95, "Si": 0.0, "Hf": 0.05, "Lu": 0.0, "Hg": 0.0}, "lowest_empty_state_shares": {"O": 0.53, "Si": 0.05, "Hf": 0.04, "Lu": 0.03, "Hg": 0.36}, "threshold_shift_V": -1.337, "largest_force_left_eV_per_angstrom": 0.11, "dopants": {"Hg": {"effective_coordination_number": 2.56, "oxygen_bond_angstrom": 2.109, "share_of_its_oxygens_on_Si": 0.25, "share_of_its_oxygens_on_Hf": 0.83}, "Lu": {"effective_coordination_number": 4.67, "oxygen_bond_angstrom": 2.185, "share_of_its_oxygens_on_Si": 0.17, "share_of_its_oxygens_on_Hf": 0.83}}, "Si_O_Si_bridges": 45, "oxygens_on_one_Si": 6, "O_O_bonds": 0}, "structure_from_the_learned_potentials": {"cell_angstrom": [10.5, 10.5, 29.0], "elements": "O Si O O O O Si O O O Si O O Si O O Si Si Si O O Si O O O Si Si O Si O O O Si O O Si Si O O Si O Si O Si O O O O Si Si O O Si O O Si O O Si O O O O O O O Si O O O Si O O O Hf O O O O O Hf O O Hf O O Hf O O O Hf O O O Hf O O O Hf O Hf O O O O O O O O O O O Hf O O Hf Hf Hf O O Hf O O Hf Hf Hf Hf Hf Hf Hf O O O Hf Hf Hf O O O O O O Hf O Lu Hg Hg Lu O O O O O O Lu Hg Lu O O Hg O O", "tags": "010010001011001101110100101100110100100110001000000100100001011101101111112212221112112212212112212111222112122222112122222121222111111121111212111111111111111111", "positions_angstrom": [[7.891, 5.193, 6.427], [9.4, 1.822, 10.565], [6.822, 0.282, 8.157], [1.609, 0.13, 8.108], [1.849, 1.646, 10.4], [0.536, 1.276, 5.986], [8.693, 3.921, 7.091], [8.406, 7.182, 8.128], [4.768, 8.749, 12.309], [0.491, 7.145, 8.021], [9.099, 4.596, 10.171], [7.893, 1.795, 9.955], [2.058, 3.404, 5.477], [9.74, 7.282, 9.067], [9.886, 6.008, 10.121], [7.039, 8.594, 9.616], [4.563, 2.6, 8.366], [3.418, 8.016, 11.772], [3.667, 5.136, 11.597], [7.593, 4.593, 10.786], [5.439, 8.671, 7.86], [7.9, 8.339, 10.901], [3.94, 5.146, 5.338], [1.858, 6.798, 5.748], [3.292, 5.338, 10.032], [4.308, 0.776, 6.037], [6.451, 5.723, 10.836], [2.082, 8.662, 12.405], [6.03, 9.64, 9.011], [7.02, 7.79, 5.954], [9.683, 0.964, 11.902], [3.225, 1.342, 12.542], [7.302, 1.797, 8.423], [9.437, 8.413, 10.26], [4.41, 7.724, 5.593], [0.564, 7.515, 6.424], [5.805, 9.98, 11.911], [9.622, 7.086, 5.796], [4.414, 2.258, 5.288], [3.097, 2.301, 11.229], [7.396, 9.406, 12.004], [1.221, 1.483, 8.91], [6.127, 2.892, 8.464], [3.434, 6.524, 6.074], [5.288, 5.148, 11.819], [3.928, 3.719, 7.411], [5.436, 10.142, 5.68], [4.317, 1.161, 7.629], [8.194, 6.815, 6.548], [3.628, 3.622, 5.822], [8.135, 2.38, 7.139], [3.189, 6.471, 12.46], [0.884, 2.815, 6.406], [3.536, 6.479, 7.684], [10.169, 1.262, 9.241], [1.424, 10.497, 6.486], [8.848, 4.271, 8.652], [2.868, 0.084, 5.749], [5.616, 8.594, 6.244], [9.895, 3.365, 10.816], [0.703, 9.109, 6.167], [5.843, 0.695, 12.912], [2.946, 3.758, 11.974], [5.352, 10.309, 10.338], [10.112, 3.799, 6.318], [4.109, 2.526, 9.952], [4.054, 6.519, 9.215], [1.507, 2.741, 7.923], [5.657, 6.188, 9.471], [8.228, 1.147, 17.797], [2.776, 1.285, 14.174], [3.623, 7.83, 10.142], [5.787, 1.291, 16.964], [5.206, 6.952, 17.866], [10.031, 0.584, 22.182], [8.284, 9.967, 21.895], [10.02, 1.026, 20.058], [6.532, 9.645, 23.707], [8.282, 7.244, 21.703], [8.279, 1.994, 21.696], [6.142, 6.539, 16.143], [1.164, 0.952, 14.141], [9.504, 3.498, 13.464], [4.781, 8.498, 23.284], [5.336, 3.248, 18.768], [5.846, 4.664, 16.508], [1.28, 8.5, 23.288], [1.28, 4.721, 21.898], [2.975, 2.659, 15.008], [4.78, 9.968, 21.893], [8.28, 3.245, 23.282], [4.876, 9.76, 18.187], [8.282, 4.719, 21.896], [7.472, 8.528, 19.236], [6.902, 3.037, 17.133], [3.032, 1.952, 23.651], [3.036, 7.204, 23.66], [6.466, 9.252, 15.983], [6.531, 5.833, 22.187], [3.114, 0.734, 20.072], [0.503, 8.817, 17.207], [2.976, 1.904, 17.796], [4.779, 4.72, 21.896], [6.528, 7.205, 23.655], [6.53, 1.953, 23.65], [0.602, 7.155, 18.175], [8.598, 0.226, 14.549], [4.777, 7.245, 21.7], [1.017, 10.445, 18.111], [4.779, 1.994, 21.696], [10.027, 1.951, 23.654], [1.28, 9.969, 21.895], [3.03, 0.584, 22.181], [1.278, 7.247, 21.705], [9.832, 5.805, 20.08], [8.333, 1.965, 19.615], [8.282, 8.497, 23.286], [9.813, 1.922, 14.569], [3.03, 9.646, 23.708], [1.277, 1.996, 21.698], [4.779, 3.245, 23.282], [10.032, 9.644, 23.711], [10.028, 7.202, 23.664], [7.196, 9.953, 17.894], [10.03, 5.835, 22.19], [8.13, 6.644, 19.423], [1.279, 3.247, 23.284], [6.533, 0.582, 22.18], [3.03, 5.835, 22.188], [2.011, 3.375, 16.649], [8.963, 9.132, 17.041], [3.252, 5.801, 20.07], [6.595, 0.789, 19.8], [4.654, 5.184, 18.77], [1.382, 1.473, 19.292], [4.62, 1.364, 18.839], [6.53, 4.393, 23.709], [6.453, 5.802, 20.014], [8.097, 3.635, 18.615], [8.035, 6.307, 17.36], [2.431, 8.514, 16.428], [10.03, 4.392, 23.712], [4.258, 9.215, 16.223], [3.029, 4.393, 23.711], [8.639, 8.69, 15.027], [4.89, 8.325, 19.845], [8.476, 5.09, 13.953], [6.579, 0.855, 14.838], [7.37, 6.918, 11.478], [0.193, 2.686, 16.121], [1.009, 3.373, 18.68], [7.694, 2.605, 15.358], [1.259, 5.307, 15.704], [0.18, 8.07, 15.183], [1.306, 5.449, 19.273], [9.876, 5.662, 16.54], [2.117, 7.071, 14.872], [4.467, 7.42, 15.262], [3.032, 4.852, 17.666], [0.705, 10.114, 12.043], [3.758, 0.128, 14.906], [7.55, 6.788, 14.62]]}, "structure_after_r2SCAN": {"cell_angstrom": [10.5, 10.5, 29.0], "elements": "O Si O O O O Si O O O Si O O Si O O Si Si Si O O Si O O O Si Si O Si O O O Si O O Si Si O O Si O Si O Si O O O O Si Si O O Si O O Si O O Si O O O O O O O Si O O O Si O O O Hf O O O O O Hf O O Hf O O Hf O O O Hf O O O Hf O O O Hf O Hf O O O O O O O O O O O Hf O O Hf Hf Hf O O Hf O O Hf Hf Hf Hf Hf Hf Hf O O O Hf Hf Hf O O O O O O Hf O Lu Hg Hg Lu O O O O O O Lu Hg Lu O O Hg O O", "tags": "010010001011001101110100101100110100100110001000000100100001011101101111112212221112112212212112212111222112122222112122222121222111111121111212111111111111111111", "positions_angstrom": [[7.891, 5.193, 6.427], [9.42, 1.817, 10.528], [6.822, 0.282, 8.157], [1.609, 0.13, 8.108], [1.84, 1.668, 10.38], [0.536, 1.276, 5.986], [8.693, 3.921, 7.091], [8.406, 7.182, 8.128], [4.822, 8.772, 12.237], [0.491, 7.145, 8.021], [9.122, 4.592, 10.169], [7.903, 1.8, 9.945], [2.058, 3.404, 5.477], [9.74, 7.282, 9.067], [9.898, 6.008, 10.113], [7.069, 8.63, 9.601], [4.563, 2.6, 8.366], [3.462, 8.054, 11.736], [3.666, 5.162, 11.561], [7.61, 4.593, 10.768], [5.439, 8.671, 7.86], [7.909, 8.357, 10.895], [3.94, 5.146, 5.338], [1.858, 6.798, 5.748], [3.297, 5.363, 9.996], [4.308, 0.776, 6.037], [6.457, 5.714, 10.798], [2.149, 8.693, 12.444], [6.03, 9.64, 9.011], [7.02, 7.79, 5.954], [9.714, 1.023, 11.889], [3.195, 1.421, 12.498], [7.302, 1.797, 8.423], [9.445, 8.412, 10.259], [4.41, 7.724, 5.593], [0.564, 7.515, 6.424], [5.813, 10.026, 11.854], [9.622, 7.086, 5.796], [4.414, 2.258, 5.288], [3.071, 2.358, 11.194], [7.41, 9.442, 11.99], [1.221, 1.483, 8.91], [6.127, 2.892, 8.464], [3.434, 6.524, 6.074], [5.29, 5.127, 11.768], [3.928, 3.719, 7.411], [5.436, 10.142, 5.68], [4.317, 1.161, 7.629], [8.194, 6.815, 6.548], [3.628, 3.622, 5.822], [8.135, 2.38, 7.139], [3.232, 6.517, 12.389], [0.884, 2.815, 6.406], [3.536, 6.479, 7.684], [10.166, 1.228, 9.206], [1.424, 10.497, 6.486], [8.848, 4.271, 8.652], [2.868, 0.084, 5.749], [5.616, 8.594, 6.244], [9.957, 3.349, 10.724], [0.703, 9.109, 6.167], [5.8, 0.821, 12.724], [2.888, 3.816, 11.912], [5.329, 10.326, 10.289], [10.112, 3.799, 6.318], [4.099, 2.555, 9.934], [4.063, 6.543, 9.202], [1.507, 2.741, 7.923], [5.664, 6.199, 9.439], [8.207, 1.636, 17.404], [2.711, 1.558, 14.114], [3.622, 7.869, 10.1], [5.758, 1.774, 16.695], [5.095, 7.56, 17.385], [10.025, 1.013, 21.757], [8.278, 10.396, 21.47], [10.017, 1.467, 19.635], [6.526, 10.074, 23.282], [8.276, 7.673, 21.278], [8.273, 2.423, 21.271], [6.122, 7.019, 15.725], [1.1, 1.217, 14.066], [9.541, 3.886, 13.215], [4.774, 8.927, 22.859], [5.31, 3.778, 18.407], [5.8, 5.175, 16.197], [1.274, 8.929, 22.863], [1.274, 5.15, 21.473], [2.904, 3.02, 14.761], [4.774, 10.398, 21.468], [8.274, 3.674, 22.857], [4.872, 10.238, 17.91], [8.275, 5.148, 21.471], [7.46, 9.011, 18.906], [6.85, 3.535, 16.81], [3.026, 2.382, 23.226], [3.029, 7.633, 23.235], [6.423, 9.629, 15.69], [6.525, 6.262, 21.762], [3.091, 1.144, 19.674], [0.474, 9.32, 16.84], [2.978, 2.466, 17.518], [4.772, 5.149, 21.471], [6.521, 7.634, 23.23], [6.524, 2.382, 23.224], [0.459, 7.678, 17.842], [8.475, 0.684, 14.339], [4.771, 7.674, 21.275], [1.054, 10.954, 17.684], [4.772, 2.423, 21.271], [10.021, 2.381, 23.23], [1.274, 10.398, 21.47], [3.024, 1.013, 21.756], [1.271, 7.676, 21.28], [9.808, 6.224, 19.678], [8.369, 2.46, 19.203], [8.276, 8.926, 22.861], [9.726, 2.322, 14.375], [3.023, 10.075, 23.283], [1.271, 2.426, 21.273], [4.773, 3.674, 22.856], [10.026, 10.073, 23.286], [10.022, 7.631, 23.239], [7.186, 10.418, 17.581], [10.024, 6.264, 21.764], [8.13, 7.137, 19.055], [1.273, 3.676, 22.859], [6.526, 1.011, 21.755], [3.023, 6.264, 21.763], [1.936, 3.861, 16.356], [8.94, 9.616, 16.699], [3.262, 6.271, 19.644], [6.618, 1.282, 19.416], [4.64, 5.712, 18.304], [1.389, 1.953, 18.92], [4.624, 1.876, 18.546], [6.524, 4.822, 23.284], [6.421, 6.305, 19.562], [8.107, 4.146, 18.212], [7.958, 6.842, 16.988], [2.394, 8.789, 16.202], [10.024, 4.821, 23.287], [4.228, 9.456, 16.067], [3.022, 4.822, 23.286], [8.584, 9.132, 14.698], [4.847, 8.791, 19.49], [8.509, 5.483, 13.7], [6.46, 1.271, 14.633], [7.356, 6.93, 11.416], [0.116, 3.102, 15.88], [0.986, 3.884, 18.337], [7.592, 3.089, 14.998], [1.108, 5.702, 15.366], [0.157, 8.59, 14.785], [1.284, 5.983, 18.897], [9.784, 6.129, 16.254], [2.066, 7.457, 14.587], [4.414, 7.79, 14.859], [2.994, 5.397, 17.215], [0.757, 10.195, 12.2], [3.714, 0.474, 14.861], [7.551, 7.2, 14.243]]}, "run_times": ["melt and quench of 2 cells with the learned potential PET-MAD, 64 runs (162 atoms): 2,402 to 5,779 s each on 4 vCPUs (AMD EPYC, Intel Xeon).", "r²SCAN relaxation, 122 runs (162 atoms): 155 to 1,559 s each on 16 vCPUs (AMD EPYC, Intel Xeon).", "HSE06 single point, 3 runs (162 atoms): 502 to 911 s each on 16 vCPUs (AMD EPYC, Intel Xeon)."]}